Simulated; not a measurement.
{"material": "amorphous Sb₁₉Ge₈S₅₅Te₁₈", "nominal_atomic_percent": {"Ge": 8.0, "S": 55.0, "Sb": 19.0, "Te": 18.0}, "how_its_cells_were_made": "A learned potential (a NEP) cooled 6 melts of about 100 atoms (starting temperature 1200 K) at 0.7 K/ps, under 0.3 GPa, and another, PET-MAD, annealed them. VASP, in r²SCAN+rVV10 without spin, then relaxed each glass's atoms and volume at 0 K. The melts were cooled under a load, which was chosen to bring six trial glasses near their measured densities. So fast a quench leaves more disorder than a real glass has, and the composition may really crystallise or unmix.", "cell": "Number 4 of 6. One cell's values scatter about the glass's.", "atoms_in_the_cell": {"Ge": 8, "S": 56, "Sb": 20, "Te": 18}, "structure": {"method": "A learned potential's quench, last relaxed in r²SCAN+rVV10 by our DFT code.", "cubic_cell_side_angstrom": 14.335, "positions_angstrom": {"Ge": [[1.17, 7.94, 4.31], [13.83, 7.46, 11.62], [7.15, 2.5, 8.18], [5.04, 3.82, 13.55], [6.14, 13.5, 9.21], [2.64, 10.01, 6.67], [4.02, 10.67, 9.15], [3.26, 12.22, 4.03]], "S": [[5.7, 5.79, 14.33], [4.92, 2.44, 0.94], [8.01, 12.41, 4.49], [9.73, 4.95, 3.52], [12.62, 14.1, 0.14], [4.24, 14.25, 10.09], [13.29, 3.39, 3.57], [9.07, 0.29, 13.54], [1.18, 8.37, 10.52], [3.8, 8.69, 8.07], [13.24, 1.33, 3.6], [6.6, 6.64, 4.7], [1.12, 12.81, 4.29], [1.98, 2.76, 9.33], [14.13, 5.36, 12.25], [3.94, 10.27, 4.88], [7.43, 8.43, 7.52], [7.89, 13.72, 10.49], [12.24, 7.53, 10.02], [14.17, 0.06, 7.87], [7.04, 9.36, 10.72], [11.6, 4.75, 6.34], [11.44, 11.46, 3.78], [11.53, 5.3, 0.47], [8.16, 7.19, 1.45], [7.57, 3.87, 6.48], [2.38, 1.84, 2.97], [8.59, 3.36, 0.61], [2.55, 5.06, 1.75], [4.28, 13.88, 5.07], [7.46, 5.7, 10.05], [5.94, 11.47, 8.32], [8.66, 11.26, 1.25], [13.21, 8.36, 13.58], [9.54, 7.5, 12.46], [2.43, 7.97, 13.8], [3.82, 10.52, 11.36], [3.19, 4.5, 12.5], [9.71, 8.59, 4.61], [4.42, 3.6, 4.9], [0.32, 2.67, 0.37], [5.74, 13.71, 13.68], [12.47, 3.14, 9.4], [0.47, 5.54, 7.58], [10.55, 4.29, 11.73], [1.46, 8.71, 2.27], [8.96, 2.29, 9.39], [13.71, 6.64, 4.15], [5.29, 3.27, 9.09], [6.48, 2.71, 12.25], [7.1, 0.18, 2.34], [3.92, 11.97, 1.89], [0.62, 9.37, 5.96], [6.69, 0.42, 7.37], [3.04, 6.86, 4.83], [2.33, 11.71, 8.06]], "Sb": [[12.96, 6.79, 6.55], [7.26, 4.93, 2.03], [8.67, 6.92, 6.03], [13.52, 3.45, 7.18], [13.89, 6.15, 0.25], [8.36, 5.24, 12.37], [3.39, 8.0, 11.58], [10.28, 4.41, 9.32], [7.0, 1.39, 0.04], [11.2, 3.47, 2.1], [3.8, 1.5, 8.25], [8.65, 7.86, 9.62], [3.55, 7.32, 1.65], [5.45, 5.25, 6.41], [0.45, 0.58, 1.67], [7.78, 12.65, 12.84], [2.07, 0.67, 5.08], [9.74, 13.01, 2.73], [2.2, 4.5, 4.14], [10.34, 7.26, 2.55]], "Te": [[11.25, 12.21, 12.27], [12.5, 9.73, 9.0], [2.29, 13.6, 13.28], [12.59, 11.14, 1.7], [0.87, 12.39, 11.29], [9.2, 11.52, 6.31], [10.08, 14.01, 7.36], [1.88, 11.47, 0.73], [2.0, 2.57, 11.75], [11.15, 0.28, 10.95], [7.41, 1.77, 4.1], [13.96, 0.41, 10.5], [7.56, 8.71, 13.04], [12.65, 12.95, 6.82], [10.01, 1.31, 4.95], [12.87, 1.77, 13.19], [10.27, 10.91, 10.0], [10.42, 9.87, 0.36]]}}, "density": {"method": "The volume that VASP's r²SCAN+rVV10 gave after the learned potential's quench.", "known_error": "It was about 4% under the measured density in 32 chalcogenide glasses and films.", "g_per_cm3": 4.01}, "thermal_conductivity": {"method": "Calculated by the harmonic theory of Allen and Feldman, in r²SCAN+rVV10 without spin, by our plane-wave PAW DFT code. That relaxed the cell's atoms again at its volume, to 0.003 eV/Å, and found its force constants by perturbation theory, at 300 eV and Γ. They were interpolated to 4×4×4 wavevectors, with the long-ranged forces of the Born charges. A mode's diffusivity sums its couplings to the others by the heat flux, and we gave that sum's delta function a Gaussian's standard deviation of 0.46 meV, which is four spacings of the lower half of the modes. The modes have Bose–Einstein statistics, and the structure is frozen at every temperature. Anharmonicity, the long free paths of sound waves, any electrons' heat and a film's interfaces are left out.", "known_error": "It usually reads low, and it failed its check on changes. For about 35 chalcogenide glasses and films at room temperature, it gave a median of about 0.75 of the measured value, and 0.6 to 1.15 for eight in ten. Most bulk selenides read about 0.7, as did Ge₂Sb₂Te₅, the best-measured film, while one laboratory's films and two Te-rich glasses mostly read high. It followed the changes among bulk Ge–Ga–Se glasses, but among like tellurides it did worse than assuming none. Other temperatures are unchecked, and many such glasses soften or crystallise below 600 K.", "at_300_k_w_per_m_k": 0.164, "along_x_y_and_z_at_300_k_w_per_m_k": [0.134, 0.161, 0.198], "by_temperature_w_per_m_k": {"100 K": 0.139, "150 K": 0.152, "200 K": 0.159, "250 K": 0.162, "300 K": 0.164, "400 K": 0.166, "500 K": 0.168, "600 K": 0.168}}, "dielectric_response": {"method": "Perturbation theory in r²SCAN+rVV10 by our DFT code, on one shifted k-point, with the ions' part from the harmonic modes at Γ. One soft mode can dominate that part in a cell.", "known_error": "These weren't checked against measurements, and defect levels in a quenched cell's gap can inflate them. In 99 chalcogenide cells the electronic constant was a median 6% above that of a method in VASP, and the static one 9%. In this cell, the program warned that the k-points may be too few for this response.", "electronic_dielectric_constant": 8.47, "static_dielectric_constant": 17.9, "mean_born_charges_e": {"Ge": 2.9, "S": -1.78, "Sb": 3.21, "Te": 0.69}}, "run_times": ["r²SCAN+rVV10 relaxation, perturbation theory with a field and Allen–Feldman sums in our DFT code (102 atoms): 792 s on 16 vCPUs (AMD EPYC)."]}